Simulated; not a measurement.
{"material": "amorphous HfAl₂O₅", "defect": "interstitial B", "method": "These results are calculated by density functional theory, in the hybrid HSE06 unless a key names another functional. The film is modelled by 6 periodic cells, with no surface, which were chosen from 8 for a low energy and a wide gap. First the learned potential PET-MAD-S 1.6 quenched them from the melt at about 70 K/ps, with springs to keep hot anions from pairing. r²SCAN then aged each by keeping whichever of over 100 local disturbances lowered it, and r²SCAN+rVV10 relaxed it to zero stress. Plain r²SCAN then relaxed its atoms once more. Each site is a random hollow of a cell. The film only relaxes about the defect, and isn't melted or annealed with it, so an impurity that was there during growth may be bonded otherwise. The search can move the defect by a bond or more, and to another place at each charge. Our plane-wave PAW DFT code relaxed each charge at fixed volume and spin, first in r²SCAN (500 eV) from distorted starts and from the neighbouring charges' structures, and then in HSE06 (450 eV) from the best of those, at the k-point (¼, ¼, ¼), with Γ too for the band edges. Spin–orbit coupling and zero-point motion are left out. Charged cells have Kumagai and Oba's correction, and vertical levels that of Gake et al., both in our own code, with the film's dielectric constants from perturbation theory in r²SCAN, at Γ in one to three of its cells.", "known_error": "In our tests, mostly on vacancies, H and main-group guests in oxides and nitrides, a site's thermodynamic level in HSE06 moved by 0.05 eV in VASP at the same structures (root mean square), by 0.2 in a cell four times as large, and by 0.2 with 60% more starts, which moved a mean of six sites by 0.1. Most hardly moved, and a few by 1 eV or more. Those starts moved HSE06's vertical levels by 0.4 eV, and formation energies in both HSE06 and r²SCAN by 0.2, apart from two sites in Si₃N₄. Where we compared them, HSE06's gaps of such cells lay from about 1.5 eV under measured ones (SiO₂ and AlN) to about 1 over (Nb₂O₅), so whether a level near an edge is in a real film's gap isn't settled.", "check_against_measurements": "In HSE06, eleven vertical levels in amorphous oxides were 0.9 eV from measured absorption, photoemission and detrapping energies (root mean square), which misses our bar of 0.6, though an absorption also has the attraction that these leave out. The error in a change was 1.2 eV, against 2.1 for predicting none. HSE06's thermodynamic levels in two silicate glasses failed against redox potentials in melts: under 80% of pairs were in order, and changes were worse than predicting none. A melt compensates each charge and these cells don't, and the errors follow the defect's charge, by about 1 eV for each unit.", "definitions": "A level is the Fermi level at which two relaxed charges are equal in energy, whatever barrier lies between them. A vertical level keeps the atoms of its first charge, and has no attraction between electron and hole. Each method's edges are its own highest filled and lowest empty levels of the same cell with nothing added. They can be tail states, and they and the film's own traps can lie on the miscoordinated atoms that a fast quench leaves. U is the level at which a charge gains an electron less that at which it loses one. It is given only at sites where every carrier is on or beside the defect, and the spin on the B changes in both steps with no bond between anions made or broken, so its mean needn't be the difference of the mean levels. A carrier counts as spread if under about half of it lies in a sphere of 15 atoms' volume. So small a cell can't hold a shallow, hydrogen-like state. A state with no unpaired electron is spin-restricted. Each method has its own state of each charge, which is the lowest that it found, except that one with a spread carrier has to be 0.7 eV lower to count, and one with a carrier trapped elsewhere 0.5 eV. Charges that weren't tried can be lower, as the film itself can trap further carriers. A bond is any contact within 0.45 Å of the covalent radii's sum that no third atom bridges at over 80°. Formation energies have the Fermi level at the method's own valence edge, and exchange atoms with α-rhombohedral B. They leave out what the glass itself gained, where undoing the defect shows a gain. If the B held all the change, its formal valence would be the charge. An atom's spin or share is that in its Voronoi cell.", "charges_tried": ["+3", "+2", "+1"], "site": "6 of 6", "place_angstrom": [4.08, 2.39, 4.23], "the_host_cells_atoms_by_number_of_bonds_in_r2scan": {"Al": {"4": 12, "5": 16}, "Hf": {"5": 1, "6": 6, "7": 6, "8": 1}, "O": {"2": 1, "3": 59, "4": 10}}, "structure_before_relaxing_made_from_the_r2scan_host": {"lattice_angstrom": [[10.791, 0.1, -0.042], [0.098, 10.955, 0.252], [-0.041, 0.252, 10.757]], "positions_angstrom": {"Al1": [6.26, 1.24, 0.0], "Al2": [2.2, 8.17, 2.0], "Al3": [8.25, 2.68, 8.55], "Al4": [1.73, 4.39, 8.65], "Al5": [5.03, 7.85, 1.93], "Al6": [6.22, 3.87, 6.17], "Al7": [8.32, 8.06, 10.44], "Al8": [5.21, 2.36, 2.54], "Al9": [2.79, 6.66, 9.93], "Al10": [5.79, 10.55, 2.61], "Al11": [7.37, 8.32, 4.0], "Al12": [9.44, 3.88, 0.47], "Al13": [7.8, 1.38, 5.52], "Al14": [8.97, 5.98, 2.09], "Al15": [10.79, 7.15, 8.44], "Al16": [3.87, 10.4, 11.01], "Al17": [1.21, 5.73, 1.28], "Al18": [8.58, 11.52, 2.58], "Al19": [5.78, 8.23, 9.68], "Al20": [8.44, 5.61, 4.8], "Al21": [10.71, 4.69, 6.47], "Al22": [3.26, 4.06, 3.18], "Al23": [4.01, 8.1, 4.74], "Al24": [6.09, 8.08, 6.47], "Al25": [4.8, 5.66, 8.22], "Al26": [1.66, 9.48, 9.8], "Al27": [0.92, 7.46, 5.62], "Al28": [5.47, 5.59, 3.84], "Hf29": [10.23, 8.89, 2.64], "Hf30": [9.37, 9.44, 5.95], "Hf31": [7.17, 10.64, 8.34], "Hf32": [10.33, 0.57, 7.71], "Hf33": [10.05, 2.88, 3.55], "Hf34": [2.32, 0.38, 2.7], "Hf35": [3.43, 1.25, 8.37], "Hf36": [2.83, 5.14, 5.9], "Hf37": [5.97, 4.76, 0.58], "Hf38": [10.67, 1.09, 0.13], "Hf39": [4.91, 0.54, 5.57], "Hf40": [1.71, 1.91, 5.59], "Hf41": [2.41, 3.09, 0.57], "Hf42": [7.77, 5.65, 8.47], "O43": [0.86, 5.72, 5.5], "O44": [2.72, 6.77, 0.94], "O45": [7.21, 1.45, 9.35], "O46": [5.57, 7.2, 4.8], "O47": [9.09, 5.53, 6.43], "O48": [10.81, 8.14, 6.98], "O49": [5.6, 0.9, 3.52], "O50": [2.68, 7.49, 5.71], "O51": [5.9, 4.79, 9.34], "O52": [7.29, 10.73, 6.12], "O53": [8.58, 4.13, 9.64], "O54": [1.34, 9.62, 2.91], "O55": [8.56, 1.6, 7.09], "O56": [5.67, 6.25, 2.12], "O57": [6.11, 2.66, 1.03], "O58": [10.48, 11.08, 5.95], "O59": [9.45, 4.78, 3.56], "O60": [13.15, 9.38, 0.61], "O61": [-0.23, 8.3, 4.61], "O62": [5.24, 0.49, 7.6], "O63": [3.12, 10.33, 9.27], "O64": [6.23, 6.52, 7.42], "O65": [3.43, 2.3, 2.33], "O66": [1.74, 5.21, 10.32], "O67": [4.63, 0.95, 10.21], "O68": [6.18, 8.89, 2.85], "O69": [10.48, 3.11, 5.49], "O70": [4.88, 9.38, 5.66], "O71": [2.99, 0.43, 4.6], "O72": [7.94, 4.74, 1.31], "O73": [0.72, 7.22, 2.28], "O74": [6.04, 8.93, 8.05], "O75": [3.65, 8.19, 3.02], "O76": [0.9, 1.64, 3.52], "O77": [6.84, 4.92, 4.86], "O78": [8.54, 1.55, 3.9], "O79": [2.66, 2.94, 9.29], "O80": [6.27, 2.23, 5.59], "O81": [9.27, 2.2, 1.54], "O82": [0.21, 5.32, 8.19], "O83": [8.55, 9.76, 3.69], "O84": [9.18, 7.19, 9.13], "O85": [7.08, 11.22, 1.61], "O86": [5.12, 3.91, 3.25], "O87": [10.29, 5.37, 1.04], "O88": [3.62, 1.88, 6.47], "O89": [7.38, 3.86, 7.48], "O90": [9.89, 10.69, 1.68], "O91": [5.02, 8.71, 0.38], "O92": [1.57, 3.71, 6.96], "O93": [3.66, 5.63, 4.08], "O94": [1.4, 7.78, 9.37], "O95": [8.26, 6.88, 3.54], "O96": [2.59, 3.49, 4.71], "O97": [9.1, 9.95, 7.92], "O98": [0.3, 10.55, 9.79], "O99": [7.71, 8.2, 5.74], "O100": [4.42, 7.06, 9.39], "O101": [9.05, 7.74, 1.29], "O102": [0.27, 3.23, 10.95], "O103": [1.8, 1.01, 0.75], "O104": [1.81, 4.34, 2.19], "O105": [6.94, 6.92, 10.24], "O106": [2.96, 5.63, 8.12], "O107": [7.37, 9.47, 10.03], "O108": [9.83, 1.94, 9.12], "O109": [1.49, 0.99, 7.46], "O110": [4.17, 10.64, 2.01], "O111": [4.07, 4.28, 0.65], "O112": [4.7, 4.6, 6.67], "B113": [4.08, 2.39, 4.23]}}, "gap_in_hse06_ev": 5.51, "gap_in_r2scan_ev": 4.44, "levels": [{"charges": "+3/+2", "above_valence_edge_in_hse06_ev": 3.84, "below_conduction_edge_in_hse06_ev": 1.67, "above_valence_edge_in_r2scan_ev": 2.97}, {"charges": "+2/+1", "above_valence_edge_in_hse06_ev": 3.64, "below_conduction_edge_in_hse06_ev": 1.87, "above_valence_edge_in_r2scan_ev": 2.92}, {"charges": "+3/+1", "above_valence_edge_in_hse06_ev": 3.74, "below_conduction_edge_in_hse06_ev": 1.77, "above_valence_edge_in_r2scan_ev": 2.94}], "vertical_levels": [{"from_charge": "+2", "to_charge": "+3", "above_valence_edge_in_hse06_ev": 1.74, "below_conduction_edge_in_hse06_ev": 3.77}, {"from_charge": "+2", "to_charge": "+1", "above_valence_edge_in_hse06_ev": 5.21, "below_conduction_edge_in_hse06_ev": 0.3}, {"from_charge": "+1", "to_charge": "+2", "above_valence_edge_in_hse06_ev": 1.64, "below_conduction_edge_in_hse06_ev": 3.87}], "u_by_charge_in_hse06_ev": {"+2": -0.2}, "states_in_hse06": [{"charge": "+3", "unpaired_electrons": 0, "lowest_of_the_charges_tried_at_fermi_levels": "below 3.74 eV", "formation_energy_in_r2scan_ev": -6.4, "correction_included_in_hse06_ev": 1.45, "bonds_of_the_added_B": "O at 1.40, O at 1.49, O at 1.52, O at 1.53 Å", "other_minima": [{"uncorrected_energy_over_this_in_hse06_ev": 0.2, "unpaired_electrons": 0}], "unpaired_electrons_tried_in_either_method": [0], "starts": {"HSE06": 2, "r²SCAN": 10}, "largest_force_ev_per_angstrom": 0.028, "relaxed_positions_of_atoms_that_moved_over_0.15_angstrom": {"Al5": [5.07, 8.05, 1.95], "Al8": [5.11, 2.52, 2.55], "Al22": [3.74, 5.29, 2.19], "Hf36": [2.87, 5.15, 5.7], "O44": [2.81, 6.58, 1.17], "O49": [5.47, 1.04, 3.5], "O56": [5.44, 6.34, 2.03], "O57": [5.96, 2.67, 0.98], "O59": [9.34, 4.79, 3.67], "O60": [13.23, 9.25, 0.59], "O65": [3.28, 2.36, 2.38], "O71": [2.84, 0.46, 4.56], "O76": [1.1, 2.16, 3.25], "O86": [5.21, 4.17, 2.95], "O87": [10.28, 5.17, 1.28], "O92": [1.68, 3.75, 6.85], "O93": [3.74, 5.79, 3.96], "O96": [2.6, 3.46, 4.5], "O104": [2.02, 4.33, 2.3], "B113": [2.26, 3.15, 3.18]}}, {"charge": "+2", "unpaired_electrons": 1, "carriers": "on or beside the defect", "formation_energy_in_r2scan_ev": -3.43, "correction_included_in_hse06_ev": 0.5, "bonds_of_the_added_B": "O at 1.41, O at 1.42, O at 1.44 Å", "atoms_with_most_spin": [{"atom": "B113", "spin": 0.45}, {"atom": "Hf39", "spin": 0.18, "from_the_added_atom_angstrom": 2.6, "bonds": "O at 2.06, O at 2.13, O at 2.15, O at 2.18, O at 2.21, O at 2.26, O at 2.44 Å"}], "unpaired_electrons_tried_in_either_method": [1], "starts": {"HSE06": 1, "r²SCAN": 23}, "largest_force_ev_per_angstrom": 0.04, "relaxed_positions_of_atoms_that_moved_over_0.15_angstrom": {"Al2": [2.12, 8.18, 2.15], "Al4": [1.99, 4.39, 8.42], "Al6": [6.51, 3.79, 6.03], "Al9": [2.65, 6.74, 10.24], "Al11": [7.49, 8.42, 3.96], "Al13": [8.22, 1.24, 5.53], "Al17": [1.08, 5.72, 1.78], "Al22": [3.38, 4.06, 2.86], "Al23": [3.94, 8.23, 4.81], "Al24": [5.96, 7.97, 6.51], "Al25": [4.79, 5.79, 8.53], "Hf30": [9.22, 9.36, 6.15], "Hf33": [10.14, 2.94, 3.39], "Hf36": [2.86, 5.37, 5.68], "Hf37": [5.95, 4.69, 0.87], "Hf39": [5.08, 0.59, 5.47], "Hf42": [7.67, 5.63, 8.64], "O44": [2.48, 6.66, 1.19], "O46": [5.14, 6.97, 5.15], "O49": [5.76, 0.81, 3.46], "O50": [2.55, 7.57, 5.63], "O51": [5.81, 4.81, 9.59], "O52": [7.41, 10.69, 6.25], "O55": [8.78, 1.83, 7.09], "O56": [5.72, 6.28, 2.27], "O58": [10.08, 11.14, 5.97], "O61": [-0.37, 8.44, 4.73], "O64": [6.11, 6.41, 7.52], "O66": [2.09, 5.11, 10.05], "O69": [10.6, 3.14, 5.35], "O73": [0.65, 7.21, 2.65], "O77": [6.95, 5.01, 4.83], "O78": [8.67, 1.61, 3.81], "O79": [2.74, 2.85, 9.19], "O80": [6.63, 2.12, 5.56], "O82": [0.42, 5.32, 8.08], "O86": [5.32, 3.91, 3.13], "O88": [3.67, 2.05, 6.45], "O89": [7.27, 3.91, 7.58], "O92": [1.68, 3.74, 6.74], "O93": [3.58, 5.57, 3.81], "O95": [8.39, 6.99, 3.5], "O96": [2.94, 3.34, 4.62], "O97": [9.08, 9.98, 8.11], "O99": [7.57, 8.13, 5.7], "O100": [4.25, 7.11, 9.58], "O104": [1.63, 4.14, 2.3], "O106": [3.32, 5.43, 7.7], "O108": [9.76, 1.86, 9.23], "O109": [1.49, 0.92, 7.3], "O111": [3.93, 4.37, 1.06], "O112": [4.76, 4.12, 5.87], "B113": [4.06, 2.98, 5.45]}}, {"charge": "+1", "unpaired_electrons": 0, "carriers": "on or beside the defect", "lowest_of_the_charges_tried_at_fermi_levels": "above 3.74 eV", "formation_energy_in_r2scan_ev": -0.51, "correction_included_in_hse06_ev": 0.12, "bonds_of_the_added_B": "O at 1.48, O at 1.50, O at 1.51, Hf at 2.43 Å", "other_minima": [{"uncorrected_energy_over_this_in_hse06_ev": 0.3, "unpaired_electrons": 0}], "unpaired_electrons_tried_in_either_method": [0, 2], "starts": {"HSE06": 2, "r²SCAN": 32}, "largest_force_ev_per_angstrom": 0.041, "relaxed_positions_of_atoms_that_moved_over_0.15_angstrom": {"Al2": [2.13, 8.18, 2.14], "Al4": [2.0, 4.38, 8.41], "Al6": [6.51, 3.79, 6.01], "Al8": [5.19, 2.22, 2.95], "Al9": [2.66, 6.75, 10.22], "Al10": [5.83, 10.43, 2.5], "Al12": [9.57, 3.93, 0.37], "Al13": [8.25, 1.22, 5.53], "Al17": [1.08, 5.71, 1.75], "Al18": [8.46, 11.4, 2.66], "Al20": [8.58, 5.65, 4.71], "Al22": [3.34, 4.05, 2.83], "Al24": [5.95, 7.98, 6.51], "Al25": [4.8, 5.78, 8.57], "Al28": [5.41, 5.51, 3.99], "Hf30": [9.23, 9.34, 6.16], "Hf33": [10.12, 2.92, 3.36], "Hf36": [2.88, 5.29, 5.66], "Hf37": [5.94, 4.55, 0.99], "Hf39": [5.08, 0.62, 5.44], "Hf41": [2.4, 3.07, 0.41], "Hf42": [7.64, 5.65, 8.7], "O43": [0.89, 5.72, 5.33], "O44": [2.49, 6.66, 1.17], "O46": [5.16, 6.95, 5.14], "O47": [9.21, 5.48, 6.31], "O49": [5.88, 0.66, 3.48], "O50": [2.56, 7.54, 5.63], "O51": [5.81, 4.82, 9.66], "O52": [7.45, 10.67, 6.25], "O55": [8.74, 1.79, 7.13], "O56": [5.73, 6.25, 2.27], "O57": [6.01, 2.5, 1.19], "O58": [10.08, 11.13, 5.97], "O59": [9.51, 4.83, 3.41], "O61": [-0.35, 8.43, 4.72], "O64": [6.09, 6.42, 7.54], "O66": [2.12, 5.12, 10.03], "O68": [6.14, 8.79, 2.96], "O69": [10.58, 3.12, 5.35], "O72": [7.98, 4.82, 1.18], "O73": [0.66, 7.2, 2.63], "O77": [6.97, 5.01, 4.81], "O78": [8.66, 1.56, 3.78], "O79": [2.78, 2.86, 9.16], "O80": [6.69, 2.12, 5.55], "O81": [9.42, 2.4, 1.44], "O82": [0.44, 5.31, 8.05], "O85": [7.11, 11.1, 1.5], "O86": [5.34, 3.95, 3.07], "O88": [3.67, 2.03, 6.38], "O89": [7.23, 3.92, 7.59], "O92": [1.68, 3.72, 6.74], "O93": [3.56, 5.57, 3.78], "O95": [8.41, 6.98, 3.48], "O96": [2.87, 3.35, 4.57], "O97": [9.1, 9.96, 8.11], "O99": [7.57, 8.11, 5.7], "O100": [4.24, 7.14, 9.55], "O102": [0.37, 3.27, 10.75], "O104": [1.6, 4.12, 2.25], "O106": [3.36, 5.38, 7.68], "O108": [9.7, 1.82, 9.26], "O109": [1.48, 0.93, 7.31], "O111": [3.9, 4.35, 1.04], "O112": [4.77, 4.08, 5.72], "B113": [4.14, 2.85, 5.2]}}]}